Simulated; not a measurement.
{"formula": "CuAl", "space_group": "P2_13", "property": "orbital make-up of the electronic states", "method": {"name": "r²SCAN, with Löwdin's projections of the states", "program": "our DFT code", "known_error": "In our tests on 61 crystals, our DFT code and VASP agreed within 0.05 eV on a centre and 1 point on a share nine times in ten, but another choice of orbitals often changes a share by 10 to 60% of itself, and typically moves a centre by 0.1 eV, or by 0.3 for an early metal's d and 0.7 for a metal's p."}, "notes": ["Our DFT code projects the states on free atoms' orbitals, made orthogonal by Löwdin's method, and our own script averages over energy, so counts and shares are approximate.", "A shell's centre is the mean energy of the middle 80% of its filled states, over all its element's atoms, and its marks are the means around their 10% and 90% points. Its count includes its share of the bonds, so a formally empty shell has one too.", "Energies are from the Fermi level, and states are counted down to −12 eV, or −17 for Al 3p. A shell may have gaps between its marks, so its centre is a mean and needn't be a level. Weight in a distant band can pull a mark far out, and the centre too.", "Densities of states are of both spins, and are converged to about 5%, except beside narrow peaks and in dips. Those at the Fermi level are averaged over about 0.1 eV, so beside a steep edge they take in its tail.", "The rest of the states lies in shells that aren't named, such as most elements' outer s, or in no orbital, as between the atoms. Most metals' empty p shells aren't projected on, so their neighbours' counts and shares take in part of that weight."], "caution": "The crystal's structure or ground state is in some doubt; see the notes after the results.", "values": {"filled_shells": {"Cu 3d": {"electrons_per_atom": 9.7, "centre_eV": -4.29, "lower_mark_eV": -5.4, "upper_mark_eV": -3.3}, "Al 3p": {"electrons_per_atom": 2.5, "centre_eV": -4.54, "lower_mark_eV": -8.7, "upper_mark_eV": -1.0}}, "states_at_the_fermi_level_per_eV_per_atom": 0.24, "mean_states_per_eV_per_atom_in_ranges_from_the_fermi_level": {"−1.5 to 0 eV": 0.26, "−0.3 to 0 eV": 0.26, "0 to 0.3 eV": 0.2, "0 to 1.5 eV": 0.29}, "shares_at_the_fermi_level_percent": {"Al 3p": 42, "Cu 3d": 19, "the rest": 39}, "states_at_the_fermi_level_per_eV_per_atom_of_its_element": {"Cu 3d": 0.092, "Al 3p": 0.21}}, "structure": {"cell": {"a": 4.741}, "sites": [["Cu", "4a", 0.1007, 0.1007, 0.1007], ["Al", "4a", 0.4005, 0.4005, 0.4005]], "relaxed_in": "r²SCAN", "starting_structure": "a calculated one from the Alexandria database"}, "ground_state": {"method": "r²SCAN", "program": "our DFT code", "energy_above_hull_meV_per_atom": 72, "magnetic_order": "none"}, "notes_on_the_results": {"notes": ["Within 1.5 eV of the Fermi level the density of states, per eV and atom and averaged over about 0.1 eV, is highest (0.46) at +0.85 eV. Within 1.5 eV of the Fermi level it is lowest (0.15) at the lower end of that range.", "The remaining notes are on the crystal's structure and ground state.", "The crystal lies 72 meV per atom above another structure of this formula, a measured one (COD 9017528) in space group C2/m."]}, "run_times": {"this_property": ["Our DFT code, r²SCAN single point with density of states (8 atoms, 8×8×8 k-mesh, 14×14×14 k-mesh for the density of states): 35 s on 4 vCPUs (AMD EPYC)."]}}